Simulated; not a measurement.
{"formula": "RhIr3Ge4", "space_group": "Pm", "property": "Mössbauer parameters", "of": {"nucleus": "193Ir"}, "method": {"name": "r²SCAN", "program": "dft", "known_error": "These runs use's own PAW data, which differ from the ground state's."}, "notes": ["Spin–orbit coupling is left out, which can move the gradients at and beside Ir. In our tests it moved some heavy elements' by next to nothing, and Bi's in Bi₂Se₃ by over half."], "structure": {"cell": {"a": 5.589, "b": 3.527, "c": 6.298, "beta": 89.98}, "sites": [["Rh", "1a", 0, 0, 0], ["Ir", "1a", 0.4996, 0, 0.0846], ["Ir", "1b", 0.0054, 0.5, 0.5826], ["Ir", "1b", 0.505, 0.5, 0.5008], ["Ge", "1a", 0.31, 0, 0.7178], ["Ge", "1a", 0.8083, 0, 0.3675], ["Ge", "1b", 0.1983, 0.5, 0.214], ["Ge", "1b", 0.6953, 0.5, 0.8682]], "relaxed_in": "r²SCAN", "starting_structure": "a calculated one from the Open Quantum Materials Database"}, "values": {"sites": {"Ir1": {"isomer_shift_mm_per_s": -0.55, "quadrupole_splitting_mm_per_s": 3.35, "Vzz_1e21_V_per_m2": 20.5, "asymmetry": 0.61, "Vzz_axis": "along b"}, "Ir2": {"isomer_shift_mm_per_s": -0.66, "quadrupole_splitting_mm_per_s": 3.33, "Vzz_1e21_V_per_m2": 19.9, "asymmetry": 0.73, "Vzz_axis": "along b"}, "Ir3": {"isomer_shift_mm_per_s": -0.66, "quadrupole_splitting_mm_per_s": 3.37, "Vzz_1e21_V_per_m2": 20.5, "asymmetry": 0.63, "Vzz_axis": "along b"}}, "mean_isomer_shift_mm_per_s": -0.62}, "ground_state": {"method": "r²SCAN", "program": "dft", "energy_above_hull_meV_per_atom": 0, "magnetic_order": "none"}, "notes_on_the_results": {"notes": ["The parameters are for atoms at rest. Velocities are for the γ ray of 73 keV. The splitting has the sign of eQVzz, for the ground level's tabulated quadrupole moment Q of +751 mb (Stone, IAEA, INDC(NDS)-0833, 2021). A site's number counts its element's sites in the structure's order.", "By Löwdin's projections in the DFT code, Ir1's d orbitals hold 8.10 electrons, and dxy + dx²−y² − (dxz + dyz)/2 − dz² is −0.07, with z along the axis of Vzz; Ir2's d orbitals hold 8.10 electrons, and dxy + dx²−y² − (dxz + dyz)/2 − dz² is −0.08, with z along the axis of Vzz; Ir3's d orbitals hold 8.10 electrons, and dxy + dx²−y² − (dxz + dyz)/2 − dz² is −0.07, with z along the axis of Vzz. These counts move charge from anions to cations, so they compare only between sites with like neighbours, and to about 0.03 electron. A positive imbalance makes Vzz more positive, but uneven p orbitals, which aren't counted, often outweigh it.", "The isomer shift is against Ir metal, from the density at the nucleus by a straight line that is fitted to the measured shifts of 7 sites. So few sites make the known error itself unsure, and five of them are complex ions, which we calculated in salts of our own choice."]}, "run_times": {"this_property": ["r²SCAN single point with electric field gradients (8 atoms, 3,192 k-points): 1.9 min on 16 vCPUs (Intel Xeon).", "r²SCAN single point with electric field gradients on a coarser k-mesh as a check (8 atoms, 1,456 k-points): 1.7 min on 4 vCPUs (Intel Xeon).", "r²SCAN single point (8 atoms, 672 k-points): 30 s on 16 vCPUs (AMD EPYC).", "Together these used 46 vCPU-minutes."]}}